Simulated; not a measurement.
{"formula": "YNi4As2", "space_group": "P4_2/mnm", "property": "dilute substitutional solute", "of": {"solute": "Ir"}, "method": {"name": "r²SCAN supercell, relaxed in a fixed cell and corrected for its strain", "program": "dft", "known_error": "In pure non-magnetic metals, plain r²SCAN missed 22 measured heats of solution by 0.13 eV on average and up to 0.5, 32 changes of volume by 0.6 Å³ and up to 3.8, with transition metals' the worst, and 18 bindings with a vacancy by 0.07 eV and up to 0.2, and all three heats at saturation were 0.3 to 0.7 eV too high; no compound was checked."}, "notes": ["One atom of Ir took the place of one of Ni or As or Y in a supercell of 56 atoms that repeats every 10.2 Å, and the atoms were relaxed in the fixed cell. Each of three unlike sites was calculated."], "caution": "Some of these results are doubtful; see the notes after them.", "structure": {"cell": {"a": 7.217, "c": 3.729}, "sites": [["Y", "2a", 0, 0, 0], ["Ni", "8i", 0.1539, 0.5872, 0], ["As", "4f", 0.2812, 0.2812, 0]], "relaxed_in": "r²SCAN", "starting_structure": "a calculated one from the Materials Project"}, "values": {"replaces": "Ni", "heat_of_solution_from_its_element_eV": 0.17, "chemical_potential_of_the_replaced_atom_for_that_heat_from_its_element_eV": 0.0, "heat_of_solution_at_saturation_eV": 0.21, "change_of_volume_Å3_per_solute_atom": 4.9}, "ground_state": {"method": "r²SCAN", "program": "dft", "energy_above_hull_meV_per_atom": 9, "magnetic_order": "none"}, "notes_on_the_results": {"notes": ["Its heat of solution on Ni is 0.17 eV, counted from fcc Ir (space group Fm-3m). That is for the growth of the host that favours the solute most, with a chemical potential, counted from the element at 0 K, of 0.00 eV for Ni, in equilibrium with elemental Ni. The heat would be 1.15 eV on As and 1.57 eV on Y, in the growth that favours each. At saturation the heat on Ni is 0.21 eV, with chemical potentials, counted from the elements at 0 K, of −0.04 eV for Ir and 0.00 eV for Ni, in equilibrium with elemental Ni and solid NiIr from Alexandria. That heat depends on how stable solid NiIr really is, for which only a predicted structure was used. The higher the heat at saturation, the less dissolves.", "With the Ir on Ni, relaxing moves the nearest atoms: 3 As by 0.08 Å outwards on average; 6 Ni by 0.03 Å outwards on average. The Ir ends 0.03 Å off the site, and as nearest neighbours has 3 As at 2.45 to 2.48 Å and 6 Ni at 2.59 to 2.70 Å. By the cell's stress and the host's bulk modulus, each atom of Ir would swell the crystal by 4.9 Å³, or 36% of a mean atom's volume. For the fixed cell's strain, 0.01 eV has been taken off its energy there. The Ir has next to no moment.", "On As the Ir would change the volume by +3.1 Å³, and has 6 Ni at 2.45 Å and 3 Y at 2.75 to 2.85 Å. On Y it would change the volume by −6.3 Å³, ends 0.76 Å off the site, and has 4 As at 2.47 to 2.67 Å and 4 Ni at 2.82 Å.", "No site between the atoms was calculated. Each cell was relaxed again after the Ir had been pushed 0.3 Å off its place, so that no symmetry could hold it. That lowered the cell's energy by 0.40 eV for the lone Ir on Y, and the results above are for that form. A lower form may still have been missed. Zero-point motion and the entropy of vibrations are left out."]}, "run_times": {"this_property": ["Choice of a supercell: 2 s on 16 vCPUs (AMD EPYC).", "r²SCAN single point, 11 runs: from 10 s (14 atoms, 800 k-points) to 5.0 min (56 atoms, 200 k-points) on 16 vCPUs, summing to 19 min.", "r²SCAN relaxation in a fixed cell, 10 runs (56 atoms, 3×3×3 k-mesh): from 27 s (5 steps) to 2.0 min (6 steps) on 16 vCPUs (AMD EPYC), summing to 12 min.", "Together these used 8.4 vCPU-hours.", "Its runs, timed or not, include those on the perfect crystal, but not any shared ones behind its elements' energies and its competing phases."]}}